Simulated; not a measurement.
{"formula": "La8RuZn2", "space_group": "C2/m", "property": "optical response and colour of a metal", "method": {"name": "r²SCAN", "program": "dft", "known_error": "In our tests on 21 metals, its reflectance near 633 nm missed the measured one by 4 percentage points in the median, but by 19 to 28 in copper, TiN and AuAl₂, and in an earlier test by 38 in VN."}, "notes": ["The spectrum is that of independent particles, without local fields or spin–orbit coupling. The free electrons' damping isn't calculated, but taken as 0.1 eV. The transitions between bands are smeared by 0.1 eV, and their lifetimes, which would smooth peaks and dips, are left out.", "A reflectance is a flat surface's at normal incidence, and the colour is that of its mirror reflection in daylight. They and ε are means over polarisations. The film is free-standing and has that mean ε, and the sunlight is AM1.5G. The sphere is far smaller than the wavelength, and a value for a range is a mean over photon energy.", "r²SCAN misplaces the f levels of La, so the transitions from or to them are unreliable.", "The lowest plasmon is taken as the first energy at which ε₁ rises through zero with an ε₂ under 2, or under 5 if that zero is sharp. The strongest peak of energy loss can lie far higher. Over 8 eV ε₁ often grazes zero, so the plasmon can be many eV wide, and another zero could have counted. Its energy hasn't been tested against measurement."], "structure": {"cell": {"a": 18.467, "b": 4.953, "c": 7.455, "beta": 93.14}, "sites": [["La", "4i", 0.096, 0, 0.4724], ["La", "4i", 0.1456, 0, 0.9882], ["La", "4i", 0.2844, 0, 0.6902], ["La", "4i", 0.4871, 0, 0.2265], ["Ru", "2a", 0, 0, 0], ["Zn", "4i", 0.3144, 0, 0.2724]], "relaxed_in": "r²SCAN", "starting_structure": "a calculated one from the Alexandria database"}, "values": {"unscreened_plasma_energy_of_free_electrons_eV": 2.44, "least_unscreened_plasma_energy_over_polarisations_eV": 2.3, "polarisation_of_plasmon_and_onset": "in the direction in which the crystal conducts best", "lowest_plasmon_eV": 10.75, "interband_onset_eV": null, "reflectance_percent": {"450 nm": 60, "550 nm": 64, "633 nm": 64, "650 nm": 64}, "permittivity_at_633_nm": {"ε1": -9.3, "ε2": 23}, "interband_ε2": {"0.5 eV": 91, "0.75 eV": 69, "1 eV": 50, "1.25 eV": 40, "1.5 eV": 32, "2 eV": 22, "3 eV": 11, "5 eV": 4.9}, "plasmonic_quality_−ε1/ε2_at_633_nm": 0.41, "colour_CIELAB": {"L*": 84, "a*": 0, "b*": 3, "C*": 3}, "sunlight_absorbed_by_an_opaque_piece_percent": 34, "daylight_through_a_10_nm_film_percent": 22, "width_of_hyperbolic_range_eV": 0.0, "absorption_of_a_small_sphere_in_water_um2_per_um3": {"400 to 700 nm": 16, "700 to 1350 nm": 4.0}, "mean_interband_ε2_from_800_to_2500_nm": 54}, "ground_state": {"method": "r²SCAN", "program": "dft", "energy_above_hull_meV_per_atom": 60, "magnetic_order": "none"}, "notes_on_the_results": {"notes": ["The free electrons' plasma energy is 2.44 eV (2.6 along b, 2.4 at 9° from a and 2.3 nearly perpendicular to the ab plane). The plasmon is given for light polarised in the direction in which the crystal conducts best. With the transitions between bands, the lowest plasmon lies at 10.75 eV, where that polarisation's ε₁ rises through zero and ε₂, with the free electrons' part, is 0.67.", "For light polarised in the direction in which the crystal conducts best, the ε₂ of the transitions between bands is already over 1 at 0.3 eV, the lowest energy that is looked at, so no onset is given. A clear window, in which it stays under 1 just above the plasmon, is looked for only where the plasmon lies under 5 eV.", "At 633 nm, depending on the polarisation, the reflectance runs from 63 to 66%, a contrast of 3 points.", "The absorption of a small sphere of it in water has no strong, clear peak between 0.5 and 5 eV, but rises to 109 μm² per μm³ by 5 eV. The sphere's plasmon needs ε₁ near −3.5 and a small ε₂.", "From 0.37 eV to 0.74 eV, ε₁ is negative for one polarisation and positive for another. But to count as hyperbolic it has to be larger in size than ε₂ in both, and no such range is 0.05 eV wide. Within that stretch it comes nearest at 0.52 eV, where ε is −16 + 94i along b and 7.7 + 96i at 18° from a."]}, "run_times": {"this_property": ["r²SCAN single point with independent-particle optics (11 atoms, 200 k-points, 100-point k-mesh for the optics, 259 bands, k·p interpolation between the k-points): 89 s on 16 vCPUs (AMD EPYC)."]}}